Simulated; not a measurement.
{"formula": "SrAu11Ga", "space_group": "C2/m", "property": "orbital make-up of the electronic states", "method": {"name": "r²SCAN, with Löwdin's projections of the states", "program": "our DFT code", "known_error": "In our tests on 61 crystals, our DFT code and VASP agreed within 0.05 eV on a centre and 1 point on a share nine times in ten, but another choice of orbitals often changes a share by 10 to 60% of itself, and typically moves a centre by 0.1 eV, or by 0.3 for an early metal's d and 0.7 for a metal's p."}, "notes": ["Our DFT code projects the states on free atoms' orbitals, made orthogonal by Löwdin's method, and our own script averages over energy, so counts and shares are approximate.", "A shell's centre is the mean energy of the middle 80% of its filled states, over all its element's atoms, and its marks are the means around their 10% and 90% points. Its count includes its share of the bonds, so a formally empty shell has one too.", "Energies are from the Fermi level, and states are counted down to −12 eV, or −17 for Ga 4s and Ga 4p. A shell may have gaps between its marks, so its centre is a mean and needn't be a level. Weight in a distant band can pull a mark far out, and the centre too.", "Densities of states are of both spins, and are converged to about 5%, except beside narrow peaks and in dips. Those at the Fermi level are averaged over about 0.1 eV, so beside a steep edge they take in its tail.", "The empty d shell of Sr is projected on for the shares, and not for the counts.", "The d shell of Sr is wide enough to take in part of the neighbours' states, so its weight at the Fermi level can be too high.", "These states are calculated without spin–orbit coupling, which would split Au 5d."], "caution": "Some of these results are doubtful; see the notes after them.", "structure": {"cell": {"a": 5.509, "b": 13.277, "c": 7.109, "beta": 106.5}, "sites": [["Sr", "2a", 0, 0, 0], ["Au", "2c", 0, 0, 0.5], ["Au", "4e", 0.25, 0.25, 0], ["Au", "8j", 0.073, 0.3935, 0.2231], ["Au", "8j", 0.1331, 0.1791, 0.349], ["Ga", "2d", 0, 0.5, 0.5]], "relaxed_in": "r²SCAN", "starting_structure": "a calculated one from the Alexandria database"}, "values": {"filled_shells": {"Au 5d": {"electrons_per_atom": 9.8, "centre_eV": -4.44, "lower_mark_eV": -6.3, "upper_mark_eV": -2.6}, "Ga 4s": {"electrons_per_atom": 1.4, "centre_eV": -7.17, "lower_mark_eV": -9.6, "upper_mark_eV": -1.3}, "Ga 4p": {"electrons_per_atom": 2.6, "centre_eV": -4.22, "lower_mark_eV": -7.4, "upper_mark_eV": -0.6}}, "states_at_the_fermi_level_per_eV_per_atom": 0.25, "mean_states_per_eV_per_atom_in_ranges_from_the_fermi_level": {"−1.5 to 0 eV": 0.28, "−0.3 to 0 eV": 0.26, "0 to 0.3 eV": 0.27, "0 to 1.5 eV": 0.3}, "shares_at_the_fermi_level_percent": {"Au 5d": 25, "Ga 4p": 12, "Sr 4d": 9, "Ga 4s": 3, "the rest": 52}, "states_at_the_fermi_level_per_eV_per_atom_of_its_element": {"Sr 4d": 0.28, "Au 5d": 0.072, "Ga 4s": 0.083, "Ga 4p": 0.4}}, "ground_state": {"method": "r²SCAN", "program": "our DFT code", "energy_above_hull_meV_per_atom": 7, "magnetic_order": "none"}, "notes_on_the_results": {"notes": ["Within 1.5 eV of the Fermi level the density of states, per eV and atom and averaged over about 0.1 eV, is highest (0.35) at +1.45 eV. Within 1.5 eV of the Fermi level it is lowest (0.25) at −1.20 eV.", "The rest of the states lies in shells that aren't named, such as most elements' outer s, or in no orbital, as between the atoms. At the Fermi level it is so large that the named shells are a poor description. Most metals' empty p shells aren't projected on, so their neighbours' counts and shares take in part of that weight."]}, "run_times": {"this_property": ["Our DFT code, r²SCAN single point with density of states, 2 runs (13 atoms, 245 k-points, 1,960-point k-mesh for the density of states): 94 to 99 s each on 16 vCPUs (AMD EPYC).", "Of these, the runs added for the analysis of the shells (methods run: r²SCAN) used 26 vCPU-minutes.", "Of these, the runs added for the analysis of the Fermi level (methods run: r²SCAN) used 25 vCPU-minutes.", "A calculation may also rest on runs that weren't added for it."]}}